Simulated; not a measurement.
{"series": "dissociative adsorption, as the strain changes (reaction: SiH₂Cl₂(g) → SiH₂Cl* + Cl*; crystal: Si; face: (001)-2×1; cover of the other sites: none; at whichever two nearby dimer atoms give the lowest path (bare Si and bare Si))", "what_changes": "the strain", "about": "These values are gathered from the members' own records, and the series may have further members that aren't given here. A pair of members is compared in the methods that have both. The methods disagree on it if two put it in opposite orders, each by more than any stated margin, and it's otherwise too close to tell if one is within that margin. Signs are counted likewise. A percentage is null where the mean size is within the margin. Agreement between methods doesn't show that they're right.", "quantities": [{"quantity": "the barrier from the lowest earlier minimum on the surface to the saddle, in eV", "methods_and_checks": ["Plane-wave PAW DFT on slabs in the DFT code, with no zero-point terms. A learned potential proposed the structures, r²SCAN+rVV10 converged them, and any other method is a single point on those. This sort of step missed our check against measurements. Against 3 measured activation energies of hydrides' and HCl's sticking on Si(001) and Ge(001), with zero-point terms added and the lowest of our mechanisms for each, r²SCAN+rVV10 was off by 0.33 eV on average (98% of their mean size), and too low in each. On the same structures the error was 0.26 eV (77%) in HSE06-D3(BJ), 0.21 eV (62%) in rev-vdW-DF2, 0.19 eV (57%) in RPBE. An apparent activation energy of sticking is only a rough measure of the saddle's energy from the gas. RPBE has no dispersion term, so can put a state that dispersion binds, as it does a large adsorbed molecule, far too high. The methods' agreement is therefore also counted without it."], "members": [{"member": "strained by −3.0% in its plane", "r²SCAN+rVV10": 0.11, "HSE06-D3(BJ)": 0.12, "rev-vdW-DF2": 0.14, "RPBE": 0.15}, {"member": "strained by −1.5% in its plane", "r²SCAN+rVV10": 0.09, "HSE06-D3(BJ)": 0.09, "rev-vdW-DF2": 0.12, "RPBE": 0.13}, {"member": "none", "note": "Its own record lists a doubt.", "r²SCAN+rVV10": 0.07, "HSE06-D3(BJ)": 0.06, "rev-vdW-DF2": 0.1, "RPBE": 0.1}, {"member": "strained by +1.5% in its plane", "note": "Its own record lists a doubt.", "r²SCAN+rVV10": 0.13, "HSE06-D3(BJ)": 0.1, "rev-vdW-DF2": 0.15, "RPBE": 0.19}, {"member": "strained by +3.0% in its plane", "note": "Its own record lists a doubt. In one of its states a bare dimer is flat, and the methods disagree on what that costs. The program warned of one of its states in HSE06-D3(BJ).", "r²SCAN+rVV10": 0.02, "HSE06-D3(BJ)": 0.04, "rev-vdW-DF2": 0.0, "RPBE": 0.11}], "agreement": {"margin": 0.03, "all methods but RPBE": {"on_each_member's_sign": {"agree": 4, "disagree": 0, "too_close_to_tell": 1}, "on_each_pair's_order": {"agree": 5, "disagree": 0, "too_close_to_tell": 5}}, "all methods": {"on_each_member's_sign": {"agree": 4, "disagree": 0, "too_close_to_tell": 1}, "on_each_pair's_order": {"agree": 4, "disagree": 0, "too_close_to_tell": 6}}, "HSE06-D3(BJ) against r²SCAN+rVV10": {"on_each_member's_sign": {"agree": 4, "disagree": 0, "too_close_to_tell": 1}, "on_each_pair's_order": {"agree": 5, "disagree": 0, "too_close_to_tell": 5}, "mean_difference": -0.002, "mean_absolute_difference_as_percent_of_the_mean_size": 16.7, "mean_absolute_difference_in_changes_between_members_as_percent_of_their_mean_size": 46.2}, "rev-vdW-DF2 against r²SCAN+rVV10": {"on_each_member's_sign": {"agree": 4, "disagree": 0, "too_close_to_tell": 1}, "on_each_pair's_order": {"agree": 6, "disagree": 0, "too_close_to_tell": 4}, "mean_difference": 0.018, "mean_absolute_difference_as_percent_of_the_mean_size": 31.0, "mean_absolute_difference_in_changes_between_members_as_percent_of_their_mean_size": 42.3}, "RPBE against r²SCAN+rVV10": {"on_each_member's_sign": {"agree": 4, "disagree": 0, "too_close_to_tell": 1}, "on_each_pair's_order": {"agree": 5, "disagree": 0, "too_close_to_tell": 5}, "mean_difference": 0.052, "mean_absolute_difference_as_percent_of_the_mean_size": 61.9, "mean_absolute_difference_in_changes_between_members_as_percent_of_their_mean_size": 53.8}}}, {"quantity": "the largest rise on the whole way from the reactants to the products, any desorption included, in eV", "methods_and_checks": ["Plane-wave PAW DFT on slabs in the DFT code, with no zero-point terms. A learned potential proposed the structures, r²SCAN+rVV10 converged them, and any other method is a single point on those. This sort of step missed our check against measurements. Against 3 measured activation energies of hydrides' and HCl's sticking on Si(001) and Ge(001), with zero-point terms added and the lowest of our mechanisms for each, r²SCAN+rVV10 was off by 0.33 eV on average (98% of their mean size), and too low in each. On the same structures the error was 0.26 eV (77%) in HSE06-D3(BJ), 0.21 eV (62%) in rev-vdW-DF2, 0.19 eV (57%) in RPBE. An apparent activation energy of sticking is only a rough measure of the saddle's energy from the gas. RPBE has no dispersion term, so can put a state that dispersion binds, as it does a large adsorbed molecule, far too high. The methods' agreement is therefore also counted without it."], "members": [{"member": "strained by −3.0% in its plane", "r²SCAN+rVV10": 0.11, "HSE06-D3(BJ)": 0.12, "rev-vdW-DF2": 0.14, "RPBE": 0.26}, {"member": "strained by −1.5% in its plane", "r²SCAN+rVV10": 0.09, "HSE06-D3(BJ)": 0.09, "rev-vdW-DF2": 0.12, "RPBE": 0.24}, {"member": "none", "note": "Its own record lists a doubt.", "r²SCAN+rVV10": 0.07, "HSE06-D3(BJ)": 0.06, "rev-vdW-DF2": 0.1, "RPBE": 0.19}, {"member": "strained by +1.5% in its plane", "note": "Its own record lists a doubt.", "r²SCAN+rVV10": 0.13, "HSE06-D3(BJ)": 0.1, "rev-vdW-DF2": 0.15, "RPBE": 0.31}, {"member": "strained by +3.0% in its plane", "note": "Its own record lists a doubt. In one of its states a bare dimer is flat, and the methods disagree on what that costs. The program warned of one of its states in HSE06-D3(BJ).", "r²SCAN+rVV10": 0.02, "HSE06-D3(BJ)": 0.04, "rev-vdW-DF2": 0.02, "RPBE": 0.47}], "agreement": {"margin": 0.03, "all methods but RPBE": {"on_each_member's_sign": {"agree": 4, "disagree": 0, "too_close_to_tell": 1}, "on_each_pair's_order": {"agree": 5, "disagree": 0, "too_close_to_tell": 5}}, "all methods": {"on_each_member's_sign": {"agree": 4, "disagree": 0, "too_close_to_tell": 1}, "on_each_pair's_order": {"agree": 2, "disagree": 4, "too_close_to_tell": 4}}, "HSE06-D3(BJ) against r²SCAN+rVV10": {"on_each_member's_sign": {"agree": 4, "disagree": 0, "too_close_to_tell": 1}, "on_each_pair's_order": {"agree": 5, "disagree": 0, "too_close_to_tell": 5}, "mean_difference": -0.002, "mean_absolute_difference_as_percent_of_the_mean_size": 16.7, "mean_absolute_difference_in_changes_between_members_as_percent_of_their_mean_size": 46.2}, "rev-vdW-DF2 against r²SCAN+rVV10": {"on_each_member's_sign": {"agree": 4, "disagree": 0, "too_close_to_tell": 1}, "on_each_pair's_order": {"agree": 6, "disagree": 0, "too_close_to_tell": 4}, "mean_difference": 0.022, "mean_absolute_difference_as_percent_of_the_mean_size": 26.2, "mean_absolute_difference_in_changes_between_members_as_percent_of_their_mean_size": 26.9}, "RPBE against r²SCAN+rVV10": {"on_each_member's_sign": {"agree": 4, "disagree": 0, "too_close_to_tell": 1}, "on_each_pair's_order": {"agree": 3, "disagree": 4, "too_close_to_tell": 3}, "mean_difference": 0.21, "mean_absolute_difference_as_percent_of_the_mean_size": 250.0, "mean_absolute_difference_in_changes_between_members_as_percent_of_their_mean_size": 265.4}}}, {"quantity": "the saddle's energy from the gas, in eV", "methods_and_checks": ["Plane-wave PAW DFT on slabs in the DFT code, with no zero-point terms. A learned potential proposed the structures, r²SCAN+rVV10 converged them, and any other method is a single point on those. This sort of step missed our check against measurements. Against 3 measured activation energies of hydrides' and HCl's sticking on Si(001) and Ge(001), with zero-point terms added and the lowest of our mechanisms for each, r²SCAN+rVV10 was off by 0.33 eV on average (98% of their mean size), and too low in each. On the same structures the error was 0.26 eV (77%) in HSE06-D3(BJ), 0.21 eV (62%) in rev-vdW-DF2, 0.19 eV (57%) in RPBE. An apparent activation energy of sticking is only a rough measure of the saddle's energy from the gas. RPBE has no dispersion term, so can put a state that dispersion binds, as it does a large adsorbed molecule, far too high. The methods' agreement is therefore also counted without it."], "members": [{"member": "strained by −3.0% in its plane", "r²SCAN+rVV10": -0.35, "HSE06-D3(BJ)": -0.49, "rev-vdW-DF2": -0.29, "RPBE": 0.26}, {"member": "strained by −1.5% in its plane", "r²SCAN+rVV10": -0.37, "HSE06-D3(BJ)": -0.52, "rev-vdW-DF2": -0.32, "RPBE": 0.24}, {"member": "none", "note": "Its own record lists a doubt.", "r²SCAN+rVV10": -0.39, "HSE06-D3(BJ)": -0.53, "rev-vdW-DF2": -0.34, "RPBE": 0.19}, {"member": "strained by +1.5% in its plane", "note": "Its own record lists a doubt.", "r²SCAN+rVV10": -0.29, "HSE06-D3(BJ)": -0.45, "rev-vdW-DF2": -0.27, "RPBE": 0.31}, {"member": "strained by +3.0% in its plane", "note": "Its own record lists a doubt. In one of its states a bare dimer is flat, and the methods disagree on what that costs. The program warned of one of its states in HSE06-D3(BJ).", "r²SCAN+rVV10": -0.44, "HSE06-D3(BJ)": -0.56, "rev-vdW-DF2": -0.37, "RPBE": 0.47}], "agreement": {"margin": 0.03, "all methods but RPBE": {"on_each_member's_sign": {"agree": 5, "disagree": 0}, "on_each_pair's_order": {"agree": 6, "disagree": 0, "too_close_to_tell": 4}}, "all methods": {"on_each_member's_sign": {"agree": 0, "disagree": 5}, "on_each_pair's_order": {"agree": 3, "disagree": 4, "too_close_to_tell": 3}}, "HSE06-D3(BJ) against r²SCAN+rVV10": {"on_each_member's_sign": {"agree": 5, "disagree": 0}, "on_each_pair's_order": {"agree": 7, "disagree": 0, "too_close_to_tell": 3}, "mean_difference": -0.142, "mean_absolute_difference_as_percent_of_the_mean_size": 38.6, "mean_absolute_difference_in_changes_between_members_as_percent_of_their_mean_size": 26.5}, "rev-vdW-DF2 against r²SCAN+rVV10": {"on_each_member's_sign": {"agree": 5, "disagree": 0}, "on_each_pair's_order": {"agree": 6, "disagree": 0, "too_close_to_tell": 4}, "mean_difference": 0.05, "mean_absolute_difference_as_percent_of_the_mean_size": 13.6, "mean_absolute_difference_in_changes_between_members_as_percent_of_their_mean_size": 32.4}, "RPBE against r²SCAN+rVV10": {"on_each_member's_sign": {"agree": 0, "disagree": 5}, "on_each_pair's_order": {"agree": 4, "disagree": 4, "too_close_to_tell": 2}, "mean_difference": 0.662, "mean_absolute_difference_as_percent_of_the_mean_size": 179.9, "mean_absolute_difference_in_changes_between_members_as_percent_of_their_mean_size": 197.1}}}, {"quantity": "the adsorption energy, in eV", "methods_and_checks": ["Plane-wave PAW DFT on slabs in the DFT code, with no zero-point terms. A learned potential proposed the structures, r²SCAN+rVV10 converged them, and any other method is a single point on those. This sort of step missed our check against measurements. Against 3 measured activation energies of hydrides' and HCl's sticking on Si(001) and Ge(001), with zero-point terms added and the lowest of our mechanisms for each, r²SCAN+rVV10 was off by 0.33 eV on average (98% of their mean size), and too low in each. On the same structures the error was 0.26 eV (77%) in HSE06-D3(BJ), 0.21 eV (62%) in rev-vdW-DF2, 0.19 eV (57%) in RPBE. An apparent activation energy of sticking is only a rough measure of the saddle's energy from the gas. RPBE has no dispersion term, so can put a state that dispersion binds, as it does a large adsorbed molecule, far too high. The methods' agreement is therefore also counted without it."], "members": [{"member": "strained by −3.0% in its plane", "r²SCAN+rVV10": -0.46, "HSE06-D3(BJ)": -0.62, "rev-vdW-DF2": -0.43, "RPBE": 0.11}, {"member": "strained by −1.5% in its plane", "r²SCAN+rVV10": -0.46, "HSE06-D3(BJ)": -0.6, "rev-vdW-DF2": -0.43, "RPBE": 0.11}, {"member": "none", "note": "Its own record lists a doubt.", "r²SCAN+rVV10": -0.46, "HSE06-D3(BJ)": -0.59, "rev-vdW-DF2": -0.43, "RPBE": 0.08}, {"member": "strained by +1.5% in its plane", "note": "Its own record lists a doubt.", "r²SCAN+rVV10": -0.42, "HSE06-D3(BJ)": -0.54, "rev-vdW-DF2": -0.42, "RPBE": 0.12}, {"member": "strained by +3.0% in its plane", "note": "Its own record lists a doubt. In one of its states a bare dimer is flat, and the methods disagree on what that costs.", "r²SCAN+rVV10": -0.46, "HSE06-D3(BJ)": -0.6, "rev-vdW-DF2": -0.37, "RPBE": 0.36}], "agreement": {"margin": 0.03, "all methods but RPBE": {"on_each_member's_sign": {"agree": 5, "disagree": 0}, "on_each_pair's_order": {"agree": 0, "disagree": 1, "too_close_to_tell": 9}}, "all methods": {"on_each_member's_sign": {"agree": 0, "disagree": 5}, "on_each_pair's_order": {"agree": 0, "disagree": 1, "too_close_to_tell": 9}}, "HSE06-D3(BJ) against r²SCAN+rVV10": {"on_each_member's_sign": {"agree": 5, "disagree": 0}, "on_each_pair's_order": {"agree": 4, "disagree": 0, "too_close_to_tell": 6}, "mean_difference": -0.138, "mean_absolute_difference_as_percent_of_the_mean_size": 30.5, "mean_absolute_difference_in_changes_between_members_as_percent_of_their_mean_size": null}, "rev-vdW-DF2 against r²SCAN+rVV10": {"on_each_member's_sign": {"agree": 5, "disagree": 0}, "on_each_pair's_order": {"agree": 0, "disagree": 1, "too_close_to_tell": 9}, "mean_difference": 0.036, "mean_absolute_difference_as_percent_of_the_mean_size": 8.0, "mean_absolute_difference_in_changes_between_members_as_percent_of_their_mean_size": null}, "RPBE against r²SCAN+rVV10": {"on_each_member's_sign": {"agree": 0, "disagree": 5}, "on_each_pair's_order": {"agree": 1, "disagree": 1, "too_close_to_tell": 8}, "mean_difference": 0.608, "mean_absolute_difference_as_percent_of_the_mean_size": 134.5, "mean_absolute_difference_in_changes_between_members_as_percent_of_their_mean_size": null}}}, {"quantity": "the reaction energy, in eV", "methods_and_checks": ["Plane-wave PAW DFT on slabs in the DFT code, with no zero-point terms. A learned potential proposed the structures, r²SCAN+rVV10 converged them, and any other method is a single point on those. This sort of step missed our check against measurements. Against 3 measured activation energies of hydrides' and HCl's sticking on Si(001) and Ge(001), with zero-point terms added and the lowest of our mechanisms for each, r²SCAN+rVV10 was off by 0.33 eV on average (98% of their mean size), and too low in each. On the same structures the error was 0.26 eV (77%) in HSE06-D3(BJ), 0.21 eV (62%) in rev-vdW-DF2, 0.19 eV (57%) in RPBE. An apparent activation energy of sticking is only a rough measure of the saddle's energy from the gas. RPBE has no dispersion term, so can put a state that dispersion binds, as it does a large adsorbed molecule, far too high. The methods' agreement is therefore also counted without it."], "members": [{"member": "strained by −3.0% in its plane", "r²SCAN+rVV10": -2.28, "HSE06-D3(BJ)": -2.48, "rev-vdW-DF2": -2.13, "RPBE": -1.43}, {"member": "strained by −1.5% in its plane", "r²SCAN+rVV10": -2.3, "HSE06-D3(BJ)": -2.48, "rev-vdW-DF2": -2.14, "RPBE": -1.48}, {"member": "none", "note": "Its own record lists a doubt.", "r²SCAN+rVV10": -2.38, "HSE06-D3(BJ)": -2.53, "rev-vdW-DF2": -2.2, "RPBE": -1.54}, {"member": "strained by +1.5% in its plane", "note": "Its own record lists a doubt.", "r²SCAN+rVV10": -2.4, "HSE06-D3(BJ)": -2.55, "rev-vdW-DF2": -2.23, "RPBE": -1.59}, {"member": "strained by +3.0% in its plane", "note": "Its own record lists a doubt. In one of its states a bare dimer is flat, and the methods disagree on what that costs.", "r²SCAN+rVV10": -2.47, "HSE06-D3(BJ)": -2.55, "rev-vdW-DF2": -2.27, "RPBE": -1.59}], "agreement": {"margin": 0.03, "all methods but RPBE": {"on_each_member's_sign": {"agree": 5, "disagree": 0}, "on_each_pair's_order": {"agree": 6, "disagree": 0, "too_close_to_tell": 4}}, "all methods": {"on_each_member's_sign": {"agree": 5, "disagree": 0}, "on_each_pair's_order": {"agree": 6, "disagree": 0, "too_close_to_tell": 4}}, "HSE06-D3(BJ) against r²SCAN+rVV10": {"on_each_member's_sign": {"agree": 5, "disagree": 0}, "on_each_pair's_order": {"agree": 6, "disagree": 0, "too_close_to_tell": 4}, "mean_difference": -0.152, "mean_absolute_difference_as_percent_of_the_mean_size": 6.4, "mean_absolute_difference_in_changes_between_members_as_percent_of_their_mean_size": 56.3}, "rev-vdW-DF2 against r²SCAN+rVV10": {"on_each_member's_sign": {"agree": 5, "disagree": 0}, "on_each_pair's_order": {"agree": 8, "disagree": 0, "too_close_to_tell": 2}, "mean_difference": 0.172, "mean_absolute_difference_as_percent_of_the_mean_size": 7.3, "mean_absolute_difference_in_changes_between_members_as_percent_of_their_mean_size": 25.0}, "RPBE against r²SCAN+rVV10": {"on_each_member's_sign": {"agree": 5, "disagree": 0}, "on_each_pair's_order": {"agree": 7, "disagree": 0, "too_close_to_tell": 3}, "mean_difference": 0.84, "mean_absolute_difference_as_percent_of_the_mean_size": 35.5, "mean_absolute_difference_in_changes_between_members_as_percent_of_their_mean_size": 35.4}}}]}